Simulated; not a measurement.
{"formula": "Si3N4", "space_group": "Fd-3m", "property": "shifts of the vibrations at Γ with pressure", "method": {"name": "harmonic modes at Γ, from force constants by perturbation theory in r²SCAN, in cells with 2% less and more volume, with the shape and atoms relaxed", "program": "The DFT code, with our own scripts for the modes and their slopes", "known_error": "In our tests on 14 insulators without moments, half of 62 measured slopes, all under 10 cm⁻¹ per GPa, were met within 0.4, and nine in ten within 1.1."}, "notes": ["A Grüneisen parameter is −d ln ν/d ln V, and a slope is that times the frequency over the bulk modulus, both at zero pressure and 0 K.", "Polar modes are taken at their transverse frequencies.", "In our tests, two codes' Grüneisen parameters differed by up to 0.15 for lines above 170 cm⁻¹, and mostly by up to 0.4 for those from 90 to 150, and none under 90 was compared.", "The remaining notes are on the crystal's structure and ground state.", "The gap in r²SCAN is typically 20 to 30% too narrow, by our tests."], "values": {"highest_mode_slope_cm-1_per_GPa": 4.2, "highest_mode_gruneisen_parameter": 1.37, "least_gruneisen_parameter_of_modes_from_50_cm-1": 0.66, "modes": [{"frequency_cm-1": 319, "symmetry": "T2u", "allowed_in": "neither Raman nor infrared", "gruneisen_parameter": 1.01, "slope_cm-1_per_GPa": 1.0, "kinetic_energy_and_motion": "Si 92%"}, {"frequency_cm-1": 416, "symmetry": "T1u", "allowed_in": "infrared", "gruneisen_parameter": 0.66, "slope_cm-1_per_GPa": 0.8, "kinetic_energy_and_motion": "Si 86%"}, {"frequency_cm-1": 424, "symmetry": "T2g", "allowed_in": "Raman", "gruneisen_parameter": 0.89, "slope_cm-1_per_GPa": 1.2, "kinetic_energy_and_motion": "Si 65%, N 35%"}, {"frequency_cm-1": 449, "symmetry": "Eu", "allowed_in": "neither Raman nor infrared", "gruneisen_parameter": 1.46, "slope_cm-1_per_GPa": 2.0, "kinetic_energy_and_motion": "Si 100%"}, {"frequency_cm-1": 508, "symmetry": "T1g", "allowed_in": "neither Raman nor infrared", "gruneisen_parameter": 1.1, "slope_cm-1_per_GPa": 1.7, "kinetic_energy_and_motion": "N 100%"}, {"frequency_cm-1": 527, "symmetry": "Eg", "allowed_in": "Raman", "gruneisen_parameter": 1.06, "slope_cm-1_per_GPa": 1.7, "kinetic_energy_and_motion": "N 100%"}, {"frequency_cm-1": 612, "symmetry": "T1u", "allowed_in": "infrared", "gruneisen_parameter": 1.38, "slope_cm-1_per_GPa": 2.6, "kinetic_energy_and_motion": "N 63%, Si 37%; stretches Si–N"}, {"frequency_cm-1": 631, "symmetry": "T2u", "allowed_in": "neither Raman nor infrared", "gruneisen_parameter": 1.35, "slope_cm-1_per_GPa": 2.6, "kinetic_energy_and_motion": "N 92%; stretches Si–N"}, {"frequency_cm-1": 729, "symmetry": "T2g", "allowed_in": "Raman", "gruneisen_parameter": 1.58, "slope_cm-1_per_GPa": 3.6, "kinetic_energy_and_motion": "N 67%, Si 33%; stretches Si–N"}, {"frequency_cm-1": 735, "symmetry": "T1u", "allowed_in": "infrared", "gruneisen_parameter": 1.1, "slope_cm-1_per_GPa": 2.5, "kinetic_energy_and_motion": "Si 91%"}, {"frequency_cm-1": 787, "symmetry": "Eu", "allowed_in": "neither Raman nor infrared", "gruneisen_parameter": 1.05, "slope_cm-1_per_GPa": 2.6, "kinetic_energy_and_motion": "N 100%"}, {"frequency_cm-1": 788, "symmetry": "A2u", "allowed_in": "neither Raman nor infrared", "gruneisen_parameter": 0.98, "slope_cm-1_per_GPa": 2.4, "kinetic_energy_and_motion": "Si 100%"}, {"frequency_cm-1": 812, "symmetry": "T1u", "allowed_in": "infrared", "gruneisen_parameter": 1.74, "slope_cm-1_per_GPa": 4.4, "kinetic_energy_and_motion": "N 74%, Si 26%; stretches Si–N"}, {"frequency_cm-1": 848, "symmetry": "T2g", "allowed_in": "Raman", "gruneisen_parameter": 1.36, "slope_cm-1_per_GPa": 3.6, "kinetic_energy_and_motion": "N 98%; stretches Si–N"}, {"frequency_cm-1": 954, "symmetry": "A2u", "allowed_in": "neither Raman nor infrared", "gruneisen_parameter": 1.38, "slope_cm-1_per_GPa": 4.1, "kinetic_energy_and_motion": "N 100%; stretches Si–N"}, {"frequency_cm-1": 981, "symmetry": "A1g", "allowed_in": "Raman", "gruneisen_parameter": 1.37, "slope_cm-1_per_GPa": 4.2, "kinetic_energy_and_motion": "N 100%; stretches Si–N"}], "bulk_modulus_GPa": 322}, "measured": ["Measured: bulk modulus 290 GPa (cubic spinel (gamma), powder).", "Measured: bulk modulus 308 GPa (cubic spinel (gamma), powder, quoted from earlier experiment)."], "structure": {"origin_choice": 2, "cell": {"a": 7.73}, "sites": [["Si", "8a", 0.125, 0.125, 0.125], ["Si", "16d", 0.5, 0.5, 0.5], ["N", "32e", 0.2574, 0.2574, 0.2574]], "relaxed_in": "r²SCAN", "starting_structure": "a calculated one from the Open Quantum Materials Database"}, "ground_state": {"method": "r²SCAN", "program": "dft", "energy_above_hull_meV_per_atom": 161, "magnetic_order": "none"}, "notes_on_the_results": {"notes": ["A separate calculation of its harmonic spectrum, by frozen waves, found no imaginary mode at its own wavevectors.", "The remaining notes are on the crystal's structure and ground state.", "The crystal lies 161 meV per atom above another structure of this formula, a measured one (COD 2102550) in space group P6_3/m."]}, "run_times": {"this_property": ["r²SCAN relaxation in a fixed cell, 3 runs (14 atoms, 7×7×7 k-mesh): from 6 s (1 step) to 10 s (3 steps) on 4 vCPUs (AMD EPYC), summing to 24 s.", "r²SCAN DFPT Γ-point phonons with their ground state, 3 runs (14 atoms, 5×5×5 k-mesh): 10 to 13 s each on 16 vCPUs (AMD EPYC), summing to 35 s.", "Together these used 11 vCPU-minutes."]}}